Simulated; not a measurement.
{"material": "Pt(111) on Hf-ended SrHfO₃(101) (orthorhombic perovskite structure)", "family": "metal films on oxides and halides", "design": {"metal": "Pt(111)", "substrate": "SrHfO3(101):Hf"}, "interface": "Pt(111) on Hf-ended SrHfO₃(101) (orthorhombic perovskite structure)", "metal_structure": "fcc", "model": "A clean film on a clean face, at 0 K. It is strained to a common cell with at least six of its atoms to a layer, and never to a smaller one or a multiple of that, even where the two lattices match, so it usually meets the face at many different sites. The work of adhesion is the work to part them, or twice the metal's surface energy if that is less. The contact angle follows from it by the Young–Dupré equation.", "method": "r²SCAN+rVV10 with PAW at 450 eV, in the DFT code. The learned potential PET-MAD searched for the face's reconstruction and the film's placing, and DFT relaxed the lowest that it found, with the ceramic's lower half held and the film's outer layers rigid. There is no dipole correction. Each material's crystal and surface energy, and an insulator's band edges, were calculated once beforehand, and aren't among this design's timed runs.", "check_against_measurements": {"summary": "The work of adhesion was compared with published wetting, mostly read at second hand (Harding 1970, Ogino 1973, Li 1992, Gladkikh 2015, and others). Nearly all is of liquid drops, whose works were divided by 0.78, the median ratio of the liquids' measured tensions to the calculated surface energies. On 46 pairs, changes were 0.73 J/m² off, against 0.84 for predicting none, but changes of substrate alone were no better than predicting none, and Fe, Co and Ni on silica came out about 1 J/m² too low. So the least change is supported only for a change of metal. A single contact angle, fitted to all pairs, does better, at 0.60. Pairs that reacted in the laboratory were left out, though some are allowed here, such as Ti on MgO. The angle was not scored, and the height and the barrier are unchecked. Three pairs that were found later, on Y₂O₃ and BaTiO₃, were missed by 0.4 to 0.6 J/m², and leave those figures nearly as they are. Only 16 of the listed crystals were compared, so the rest are unchecked, as are films of Sb, Bi and compounds.", "properties": {"work of adhesion": {"bar": "missed, with an error in a change of 0.73 J/m² where at most 0.45 was allowed, and 73% of signs right where 80% were needed", "least_change_taken_as_resolved": "0.8 J/m²"}}, "failed": {"a work of adhesion's change between two substrates": "an error in a change of 0.68 J/m², against a bar of 0.45 and 0.60 for predicting no change"}}, "known_limit": "The work to part is the strained film's, while the metal's surface energy is the unstrained one. The contact angle, the cap on the work of adhesion and any interface energy therefore mix the two, and may be biased where the strain changes the film's area by over 5%, as it does in this cell. The size of that bias wasn't calculated.", "warnings": ["This face's ending names its highest atoms, or an ionic crystal's highest cation, which needn't make up its whole outer plane."], "work_of_adhesion_J_per_m2": 1.47, "work_to_part_J_per_m2": 1.47, "work_to_part_before_sides_relax_J_per_m2": 1.98, "work_to_part_by_PET_MAD_J_per_m2": 0.9, "contact_angle_degrees": 108, "metal_surface_energy_J_per_m2": 2.1, "ceramic_surface_energy_mean_of_both_faces_J_per_m2": 1.5, "first_layer_above_highest_ceramic_atom_angstrom": 2.14, "first_layer_to_nearest_ceramic_atom": {"Pt–O": {"least_angstrom": 2.11, "mean_angstrom": 2.89}, "Pt–Hf": {"least_angstrom": 2.75, "mean_angstrom": 3.11}, "Pt–Sr": {"least_angstrom": 4.48, "mean_angstrom": 4.85}}, "in_the_top_angstrom_of_a_cell_of_the_bare_face": "8 O and 4 Hf", "area_angstrom2": 132.8, "film_principal_strains": [0.0147, -0.0663], "angle_as_laid_between_film_shortest_in_plane_bond_and_face_shortest_repeat_degrees": 0.0, "k_mesh": [3, 2, 1], "electron_barrier_with_HSE06_edges_eV": 3.47, "ceramic_HSE06_gap_on_its_mesh_eV": 5.88, "barrier_range_over_the_middle_atoms_eV": 0.26, "barrier_definition": "The bulk's HSE06 conduction edge, lined up on the electrostatic potential at the slab's middle atoms, less the slab's r²SCAN+rVV10 Fermi level. The range is the span of those atoms' line-ups. That span is between single sites of a thin, relaxed slab, and isn't the mean's error. In 173 test designs the innermost atoms alone moved the mean by at most about 0.25 eV.", "bulk_HSE06_and_r2SCAN_edges_seconds_on_16_CPUs": 79, "crystals": ["SrHfO₃ is indexed in Pnma, with a = 5.781 Å, b = 8.139 Å, c = 5.754 Å, as DFT relaxed it. It started from the Materials Project's entry mp-3378, which PET-MAD relaxed first."], "structure_relaxed_by_PET_MAD": {"cell_angstrom": [[0.0, -8.139, 0.0], [16.313, 0.0, 0.0], [0.0, 0.0, 30.888]], "elements": ["O", "O", "O", "O", "O", "O", "O", "O", "Hf", "Hf", "Hf", "Hf", "Hf", "Hf", "Hf", "Hf", "O", "O", "O", "O", "O", "O", "O", "O", "Sr", "Sr", "Sr", "Sr", "O", "O", "O", "O", "O", "O", "O", "O", "Sr", "Sr", "Sr", "Sr", "O", "O", "O", "O", "O", "O", "O", "O", "Hf", "Hf", "Hf", "Hf", "Hf", "Hf", "Hf", "Hf", "O", "O", "O", "O", "O", "O", "O", "O", "Sr", "Sr", "Sr", "Sr", "O", "O", "O", "O", "O", "O", "O", "O", "Sr", "Sr", "Sr", "Sr", "O", "O", "O", "O", "O", "O", "O", "O", "Hf", "Hf", "Hf", "Hf", "Hf", "Hf", "Hf", "Hf", "O", "O", "O", "O", "O", "O", "O", "O", "Sr", "Sr", "Sr", "Sr", "O", "O", "O", "O", "O", "O", "O", "O", "Sr", "Sr", "Sr", "Sr", "Pt", "Pt", "Pt", "Pt", "Pt", "Pt", "Pt", "Pt", "Pt", "Pt", "Pt", "Pt", "Pt", "Pt", "Pt", "Pt", "Pt", "Pt", "Pt", "Pt", "Pt", "Pt", "Pt", "Pt", "Pt", "Pt", "Pt", "Pt", "Pt", "Pt", "Pt", "Pt", "Pt", "Pt", "Pt", "Pt", "Pt", "Pt", "Pt", "Pt", "Pt", "Pt", "Pt", "Pt", "Pt", "Pt", "Pt", "Pt", "Pt", "Pt", "Pt", "Pt", "Pt", "Pt", "Pt", "Pt", "Pt", "Pt", "Pt", "Pt", "Pt", "Pt", "Pt", "Pt", "Pt", "Pt", "Pt", "Pt", "Pt", "Pt", "Pt", "Pt", "Pt", "Pt", "Pt", "Pt", "Pt", "Pt", "Pt", "Pt", "Pt", "Pt", "Pt", "Pt"], "positions_angstrom": [[10.36, -2.04, 15.525], [1.758, -2.014, 16.086], [12.329, -4.402, 16.038], [4.084, -4.016, 15.516], [12.329, -7.852, 16.002], [4.034, -8.242, 15.996], [14.74, -6.104, 15.936], [6.077, -6.166, 16.053], [10.195, -0.007, 15.709], [1.965, 0.037, 15.649], [14.376, -8.192, 15.626], [6.172, -8.241, 15.709], [14.387, -4.019, 15.655], [6.133, -4.04, 15.68], [10.194, -4.075, 15.708], [2.048, -4.074, 15.66], [14.18, -2.034, 15.241], [6.165, -2.071, 15.21], [8.185, -0.052, 15.321], [0.017, -0.062, 15.105], [8.195, -4.053, 15.345], [0.032, -3.998, 15.184], [10.126, -6.112, 15.383], [2.014, -6.087, 15.242], [12.148, -6.098, 13.836], [4.079, -6.083, 13.804], [-0.05, -6.072, 13.724], [8.145, -6.104, 13.787], [10.575, -3.955, 13.687], [2.215, -3.656, 13.654], [10.569, -0.119, 13.689], [2.386, -0.337, 13.694], [13.972, -7.809, 13.679], [5.842, -7.856, 13.73], [14.001, -4.39, 13.692], [6.022, -4.5, 13.68], [8.302, -2.06, 13.71], [0.134, -2.054, 13.618], [12.28, -2.031, 13.603], [4.211, -2.08, 13.633], [14.51, -2.034, 11.993], [6.377, -2.048, 12.008], [8.22, -4.381, 11.854], [0.033, -4.346, 11.833], [8.2, -7.848, 11.896], [0.045, -7.871, 11.87], [10.598, -6.107, 11.794], [2.402, -6.098, 11.886], [14.308, -0.008, 11.63], [6.165, -0.016, 11.645], [10.244, 0.009, 11.639], [2.089, -0.006, 11.636], [10.25, -4.083, 11.632], [2.076, -4.056, 11.632], [14.304, -4.062, 11.628], [6.186, -4.082, 11.641], [9.912, -2.036, 11.482], [1.784, -2.026, 11.343], [12.275, -0.302, 11.352], [4.13, -0.272, 11.362], [12.278, -3.773, 11.346], [4.135, -3.802, 11.431], [14.116, -6.105, 11.274], [5.953, -6.12, 11.271], [16.295, -6.105, 9.743], [8.139, -6.105, 9.743], [12.169, -6.105, 9.701], [4.013, -6.105, 9.701], [14.565, -3.755, 9.592], [6.409, -3.755, 9.592], [14.565, -0.316, 9.592], [6.409, -0.316, 9.592], [10.022, -7.838, 9.585], [1.866, -7.838, 9.585], [10.022, -4.372, 9.586], [1.866, -4.372, 9.586], [12.403, -2.035, 9.549], [4.247, -2.035, 9.549], [8.297, -2.035, 9.475], [0.141, -2.035, 9.475], [10.555, -2.035, 7.832], [2.399, -2.035, 7.832], [12.292, -4.447, 7.738], [4.136, -4.447, 7.738], [12.293, -7.763, 7.739], [4.136, -7.763, 7.739], [14.728, -6.105, 7.79], [6.572, -6.105, 7.79], [10.256, -8.119, 7.498], [2.1, -8.119, 7.498], [10.256, -4.092, 7.498], [2.1, -4.092, 7.498], [14.327, -0.013, 7.513], [6.171, -0.013, 7.513], [14.327, -4.058, 7.513], [6.171, -4.058, 7.513], [13.905, -2.035, 7.35], [5.749, -2.035, 7.35], [8.219, -0.373, 7.348], [0.062, -0.373, 7.348], [8.219, -3.698, 7.348], [0.062, -3.698, 7.348], [9.945, -6.105, 7.154], [1.788, -6.105, 7.154], [12.31, -6.105, 5.717], [4.154, -6.105, 5.717], [16.077, -6.105, 5.688], [7.92, -6.105, 5.688], [10.437, -3.724, 5.5], [2.281, -3.724, 5.5], [10.438, -0.348, 5.5], [2.281, -0.348, 5.5], [14.201, -7.808, 5.519], [6.045, -7.808, 5.519], [14.201, -4.402, 5.519], [6.045, -4.402, 5.519], [8.526, -2.035, 5.574], [0.37, -2.035, 5.574], [12.217, -2.036, 5.59], [4.061, -2.036, 5.59], [3.53, -8.204, 18.092], [3.484, -2.803, 18.451], [5.835, -1.222, 18.382], [3.468, -5.497, 18.37], [5.842, -3.884, 18.429], [8.136, -2.423, 18.396], [10.406, -0.964, 18.389], [5.858, -6.566, 18.158], [8.139, -5.115, 18.405], [10.433, -3.627, 18.456], [12.75, -2.155, 18.411], [15.097, -0.574, 18.319], [8.129, -7.864, 18.338], [10.407, -6.366, 18.323], [12.702, -4.846, 18.102], [15.114, -3.264, 18.331], [1.102, -1.771, 18.083], [12.669, -7.644, 18.084], [15.052, -6.043, 18.009], [1.092, -4.466, 18.326], [1.134, -7.122, 18.3], [2.114, -8.095, 20.623], [2.096, -2.663, 20.752], [4.422, -1.092, 20.73], [2.092, -5.398, 20.757], [4.423, -3.823, 20.802], [6.762, -2.25, 20.79], [9.096, -0.696, 20.786], [4.445, -6.537, 20.669], [6.771, -4.979, 20.794], [9.106, -3.42, 20.816], [11.452, -1.865, 20.795], [13.776, -0.3, 20.696], [6.75, -7.673, 20.692], [9.113, -6.139, 20.766], [11.467, -4.604, 20.771], [13.779, -3.038, 20.775], [16.126, -1.502, 20.653], [11.46, -7.289, 20.675], [13.762, -5.732, 20.453], [16.078, -4.221, 20.762], [16.059, -6.922, 20.678], [0.757, 0.28, 23.121], [0.757, -2.432, 23.121], [3.087, -0.882, 23.121], [0.757, -5.146, 23.121], [3.087, -3.595, 23.121], [5.418, -2.045, 23.121], [7.748, -0.495, 23.121], [3.087, -6.308, 23.121], [5.418, -4.758, 23.121], [7.748, -3.208, 23.121], [10.078, -1.657, 23.121], [12.409, -0.107, 23.121], [5.418, -7.471, 23.121], [7.748, -5.921, 23.121], [10.078, -4.37, 23.121], [12.409, -2.82, 23.121], [14.739, -1.27, 23.121], [10.078, -7.084, 23.121], [12.409, -5.533, 23.121], [14.739, -3.983, 23.121], [14.739, -6.696, 23.121], [3.864, -7.6, 25.388], [3.864, -2.174, 25.388], [6.194, -0.624, 25.388], [3.864, -4.887, 25.388], [6.194, -3.337, 25.388], [8.525, -1.786, 25.388], [10.855, -0.236, 25.388], [6.194, -6.05, 25.388], [8.525, -4.5, 25.388], [10.855, -2.949, 25.388], [13.185, -1.399, 25.388], [15.516, 0.151, 25.388], [8.525, -7.213, 25.388], [10.855, -5.662, 25.388], [13.185, -4.112, 25.388], [15.516, -2.562, 25.388], [1.534, -1.011, 25.388], [13.185, -6.825, 25.388], [15.516, -5.275, 25.388], [1.534, -3.724, 25.388], [1.534, -6.438, 25.388]]}, "structure_relaxed_by_DFT": {"cell_angstrom": [[0.0, -8.139, 0.0], [16.313, 0.0, 0.0], [0.0, 0.0, 30.888]], "elements": ["O", "O", "O", "O", "O", "O", "O", "O", "Hf", "Hf", "Hf", "Hf", "Hf", "Hf", "Hf", "Hf", "O", "O", "O", "O", "O", "O", "O", "O", "Sr", "Sr", "Sr", "Sr", "O", "O", "O", "O", "O", "O", "O", "O", "Sr", "Sr", "Sr", "Sr", "O", "O", "O", "O", "O", "O", "O", "O", "Hf", "Hf", "Hf", "Hf", "Hf", "Hf", "Hf", "Hf", "O", "O", "O", "O", "O", "O", "O", "O", "Sr", "Sr", "Sr", "Sr", "O", "O", "O", "O", "O", "O", "O", "O", "Sr", "Sr", "Sr", "Sr", "O", "O", "O", "O", "O", "O", "O", "O", "Hf", "Hf", "Hf", "Hf", "Hf", "Hf", "Hf", "Hf", "O", "O", "O", "O", "O", "O", "O", "O", "Sr", "Sr", "Sr", "Sr", "O", "O", "O", "O", "O", "O", "O", "O", "Sr", "Sr", "Sr", "Sr", "Pt", "Pt", "Pt", "Pt", "Pt", "Pt", "Pt", "Pt", "Pt", "Pt", "Pt", "Pt", "Pt", "Pt", "Pt", "Pt", "Pt", "Pt", "Pt", "Pt", "Pt", "Pt", "Pt", "Pt", "Pt", "Pt", "Pt", "Pt", "Pt", "Pt", "Pt", "Pt", "Pt", "Pt", "Pt", "Pt", "Pt", "Pt", "Pt", "Pt", "Pt", "Pt", "Pt", "Pt", "Pt", "Pt", "Pt", "Pt", "Pt", "Pt", "Pt", "Pt", "Pt", "Pt", "Pt", "Pt", "Pt", "Pt", "Pt", "Pt", "Pt", "Pt", "Pt", "Pt", "Pt", "Pt", "Pt", "Pt", "Pt", "Pt", "Pt", "Pt", "Pt", "Pt", "Pt", "Pt", "Pt", "Pt", "Pt", "Pt", "Pt", "Pt", "Pt", "Pt"], "positions_angstrom": [[10.386, -2.047, 15.532], [1.773, -2.021, 16.11], [12.337, -4.424, 16.004], [4.077, -4.018, 15.541], [12.336, -7.862, 15.992], [4.028, -8.235, 15.99], [14.737, -6.113, 15.943], [6.088, -6.169, 16.013], [10.222, -0.017, 15.669], [1.969, 0.025, 15.612], [14.374, -8.198, 15.585], [6.157, -8.247, 15.674], [14.386, -4.022, 15.615], [6.134, -4.049, 15.644], [10.212, -4.076, 15.673], [2.039, -4.076, 15.624], [14.17, -2.041, 15.208], [6.158, -2.075, 15.182], [8.185, -0.063, 15.343], [0.02, -0.081, 15.086], [8.202, -4.049, 15.351], [0.029, -3.996, 15.153], [10.13, -6.12, 15.392], [2.007, -6.097, 15.236], [12.148, -6.101, 13.81], [4.077, -6.087, 13.781], [-0.067, -6.082, 13.703], [8.13, -6.114, 13.783], [10.58, -3.957, 13.677], [2.23, -3.648, 13.647], [10.572, -0.127, 13.678], [2.395, -0.362, 13.686], [13.971, -7.785, 13.667], [5.841, -7.847, 13.722], [13.995, -4.42, 13.679], [6.017, -4.514, 13.673], [8.307, -2.061, 13.689], [0.149, -2.058, 13.575], [12.281, -2.04, 13.551], [4.216, -2.085, 13.591], [14.503, -2.038, 11.999], [6.378, -2.052, 12.01], [8.221, -4.375, 11.868], [0.034, -4.332, 11.841], [8.201, -7.864, 11.908], [0.046, -7.891, 11.875], [10.584, -6.111, 11.798], [2.381, -6.103, 11.899], [14.313, -0.012, 11.609], [6.17, -0.02, 11.623], [10.241, 0.008, 11.613], [2.089, -0.007, 11.613], [10.246, -4.088, 11.609], [2.076, -4.062, 11.611], [14.308, -4.063, 11.607], [6.192, -4.082, 11.618], [9.923, -2.04, 11.491], [1.795, -2.03, 11.348], [12.276, -0.301, 11.362], [4.133, -0.27, 11.375], [12.279, -3.778, 11.357], [4.138, -3.815, 11.442], [14.122, -6.108, 11.286], [5.958, -6.123, 11.284], [16.295, -6.105, 9.743], [8.139, -6.105, 9.743], [12.169, -6.105, 9.701], [4.013, -6.105, 9.701], [14.565, -3.755, 9.592], [6.409, -3.755, 9.592], [14.565, -0.316, 9.592], [6.409, -0.316, 9.592], [10.022, -7.838, 9.585], [1.866, -7.838, 9.585], [10.022, -4.372, 9.586], [1.866, -4.372, 9.586], [12.403, -2.035, 9.549], [4.247, -2.035, 9.549], [8.297, -2.035, 9.475], [0.141, -2.035, 9.475], [10.555, -2.035, 7.832], [2.399, -2.035, 7.832], [12.292, -4.447, 7.738], [4.136, -4.447, 7.738], [12.293, -7.763, 7.739], [4.136, -7.763, 7.739], [14.728, -6.105, 7.79], [6.572, -6.105, 7.79], [10.256, -8.119, 7.498], [2.1, -8.119, 7.498], [10.256, -4.092, 7.498], [2.1, -4.092, 7.498], [14.327, -0.013, 7.513], [6.171, -0.013, 7.513], [14.327, -4.058, 7.513], [6.171, -4.058, 7.513], [13.905, -2.035, 7.35], [5.749, -2.035, 7.35], [8.219, -0.373, 7.348], [0.062, -0.373, 7.348], [8.219, -3.698, 7.348], [0.062, -3.698, 7.348], [9.945, -6.105, 7.154], [1.788, -6.105, 7.154], [12.31, -6.105, 5.717], [4.154, -6.105, 5.717], [16.077, -6.105, 5.688], [7.92, -6.105, 5.688], [10.437, -3.724, 5.5], [2.281, -3.724, 5.5], [10.438, -0.348, 5.5], [2.281, -0.348, 5.5], [14.201, -7.808, 5.519], [6.045, -7.808, 5.519], [14.201, -4.402, 5.519], [6.045, -4.402, 5.519], [8.526, -2.035, 5.574], [0.37, -2.035, 5.574], [12.217, -2.036, 5.59], [4.061, -2.036, 5.59], [3.519, -8.223, 18.124], [3.488, -2.822, 18.364], [5.837, -1.223, 18.334], [3.456, -5.507, 18.299], [5.849, -3.874, 18.372], [8.138, -2.42, 18.318], [10.408, -0.979, 18.316], [5.851, -6.566, 18.143], [8.143, -5.117, 18.316], [10.437, -3.633, 18.394], [12.742, -2.176, 18.316], [15.094, -0.589, 18.26], [8.129, -7.862, 18.256], [10.412, -6.367, 18.243], [12.716, -4.863, 18.074], [15.106, -3.266, 18.277], [1.094, -1.777, 18.111], [12.686, -7.654, 18.107], [15.056, -6.053, 18.023], [1.08, -4.486, 18.271], [1.123, -7.14, 18.246], [2.115, -8.08, 20.579], [2.102, -2.662, 20.656], [4.426, -1.082, 20.656], [2.104, -5.38, 20.672], [4.439, -3.806, 20.713], [6.782, -2.219, 20.716], [9.119, -0.657, 20.701], [4.455, -6.519, 20.596], [6.783, -4.955, 20.704], [9.112, -3.384, 20.721], [11.46, -1.836, 20.705], [13.778, -0.284, 20.625], [6.771, -7.65, 20.617], [9.127, -6.1, 20.678], [11.466, -4.566, 20.708], [13.788, -3.012, 20.684], [16.131, -1.487, 20.61], [11.466, -7.265, 20.616], [13.752, -5.712, 20.406], [16.086, -4.213, 20.674], [16.061, -6.901, 20.61], [0.772, 0.311, 23.022], [0.772, -2.402, 23.022], [3.103, -0.852, 23.022], [0.772, -5.115, 23.022], [3.103, -3.565, 23.022], [5.433, -2.014, 23.022], [7.764, -0.464, 23.022], [3.103, -6.278, 23.022], [5.433, -4.728, 23.022], [7.764, -3.177, 23.022], [10.094, -1.627, 23.022], [12.424, -0.076, 23.022], [5.433, -7.44, 23.022], [7.764, -5.89, 23.022], [10.094, -4.34, 23.022], [12.424, -2.79, 23.022], [14.755, -1.239, 23.022], [10.094, -7.053, 23.022], [12.424, -5.503, 23.022], [14.755, -3.952, 23.022], [14.755, -6.665, 23.022], [3.88, -7.57, 25.289], [3.88, -2.144, 25.289], [6.21, -0.593, 25.289], [3.88, -4.857, 25.289], [6.21, -3.306, 25.289], [8.54, -1.756, 25.289], [10.871, -0.206, 25.289], [6.21, -6.019, 25.289], [8.54, -4.469, 25.289], [10.871, -2.919, 25.289], [13.201, -1.368, 25.289], [15.531, 0.182, 25.289], [8.54, -7.182, 25.289], [10.871, -5.632, 25.289], [13.201, -4.082, 25.289], [15.531, -2.531, 25.289], [1.549, -0.981, 25.289], [13.201, -6.794, 25.289], [15.531, -5.244, 25.289], [1.549, -3.694, 25.289], [1.549, -6.407, 25.289]]}, "run_times": ["search of a film's placings with PET-MAD (204 atoms): 266 s on 16 vCPUs (AMD EPYC).", "r²SCAN+rVV10 relaxation of a slab, 5 runs (84 to 204 atoms): 146 to 1,174 s each on 16 vCPUs (AMD EPYC, Intel Xeon).", "r²SCAN+rVV10 levels of a slab (204 atoms): 359 s on 16 vCPUs (AMD EPYC)."]}